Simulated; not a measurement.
{"formula": "Ba2NiAs2", "space_group": "C2/m", "property": "relaxed structure and formation energy", "method": {"name": "r²SCAN+rVV10", "program": "dft"}, "notes": ["A learned potential took the relaxation's first steps, and DFT finished it. No distortion of lower symmetry was looked for, except any that an order of spins or orbitals brings, so the crystal may be unstable against one.", "The hull is built from a list of measured and predicted phases of these elements, in the same method. Most of those were relaxed by a learned potential and then loosely by DFT, which in a few left the potential's cell as it was.", "In our tests the cohesive energies of 22 transition metals missed by 0.4 eV per atom on average, and a compound carries its elements' errors in proportion.", "The states at the Fermi level are averaged over about 0.1 eV.", "A label such as Ba1 counts that element's sites, in the structure's order.", "The formation energy is relative to bcc Ba, ferromagnetic fcc Ni and grey As.", "Our list of phases has no other structure of this formula, so none was compared."], "values": {"formation_energy_eV_per_atom": -1.0, "energy_above_hull_meV_per_atom": 85, "cohesive_energy_eV_per_atom": 4.1, "band_gap_eV": 0.0, "states_at_fermi_level_per_eV_per_atom": 0.63, "unenhanced_sommerfeld_coefficient_mJ_per_K2_per_mol_of_atoms": 1.48, "density_g_per_cm3": 5.91, "volume_Å3_per_atom": 27.17, "magnetic_order": "none", "dimensions_of_bonding": 3, "is_polar": false, "nearest_neighbours_Å": {"Ni–As": 2.32, "Ba–As": 3.32}, "neighbours": {"Ba1": "6 As at 3.35 to 3.46 Å, 2 Ni at 3.40 Å and 1 Ba at 3.48 Å [distorted BaAs₆ trigonal prism]", "Ba2": "7 As at 3.32 to 3.44 Å and 4 Ni (1 at 3.36, 2 at 3.42 and 1 at 3.43 Å)", "Ni": "3 As (1 at 2.32 and 2 at 2.36 Å) [NiAs₃ trigonal plane]", "As1": "2 Ni at 2.36 Å (124° apart), 1 As at 2.69 Å and 6 Ba at 3.34 to 3.44 Å", "As2": "1 Ni at 2.32 Å and 7 Ba at 3.32 to 3.46 Å"}, "lowest_mixture_of_other_formulas": [{"formula": "Ba5As4", "space_group": "Cmce", "share_of_atoms": 0.686, "formation_energy_eV_per_atom": -1.375, "structure_is_by_analogy": true}, {"formula": "BaNi9As5", "space_group": "P6_3/mmc", "share_of_atoms": 0.286, "formation_energy_eV_per_atom": -0.496, "structure_is_from": "the Materials Project"}, {"formula": "Ni", "share_of_atoms": 0.029}], "energy_above_that_mixture_meV_per_atom": 85}, "structure": {"cell": {"a": 11.971, "b": 4.167, "c": 11.41, "beta": 107.35}, "sites": [["Ba", "4i", 0.087, 0, 0.4022], ["Ba", "4i", 0.3075, 0, 0.8662], ["Ni", "4i", 0.4282, 0, 0.1795], ["As", "4i", 0.0401, 0, 0.9018], ["As", "4i", 0.3523, 0, 0.3441]], "relaxed_in": "r²SCAN+rVV10", "before_relaxation": {"source": "a calculated one from the Alexandria database", "space_group": "C2/m", "cell": {"a": 12.143, "b": 4.221, "c": 11.584, "beta": 107.7}, "sites": [["Ba", "4i", 0.0874, 0, 0.4013], ["Ba", "4i", 0.307, 0, 0.8666], ["Ni", "4i", 0.4288, 0, 0.1805], ["As", "4i", 0.0396, 0, 0.9016], ["As", "4i", 0.3533, 0, 0.344]]}}, "notes_on_the_results": {"notes": ["Through its 6 As, Ba1 shares faces with 2 Ba, edges with 9 Ba and 2 Ni, and corners with 10 Ba (Ba–As–Ba 136 to 156°) and 3 Ni. Through its 7 As, Ba2 shares faces with 4 Ba, edges with 7 Ba and 4 Ni, and corners with 10 Ba and 4 Ni. Through its 3 As, Ni shares edges with 6 Ba, and corners with 7 Ba and 2 Ni (Ni–As–Ni 124°).", "Weak moments appear on a coarse mesh of k-points, but the finest leaves only a net 0.08 μB in its cell of 10 atoms, which counts as a trace."], "on_the_method": {"known_error": "On compounds with a large volume per atom in our tests, it missed measured formation enthalpies by 0.06 eV per atom and volumes by 1.7% on average. Its competing phases and elements may have used any of our builds. Put on one zero, their energies agreed within 0.13 meV per atom in nine of ten, but about one magnetic run in fifty ended in another state."}}, "run_times": {"relaxation_and_ground_state": ["The learned potential PET-OMat, first guess at the structure, which DFT may not use (10 atoms): 10 s on 4 vCPUs (AMD EPYC).", "r²SCAN+rVV10 single point, 2 runs (10 atoms): 16 s (135 k-points, light settings) and 23 s (36 k-points, spin-polarised) on 4 vCPUs (AMD EPYC).", "r²SCAN+rVV10 single point, 22 runs (spin-polarised): from 8 s (10 atoms, 120 k-points, light settings) to 76 s (20 atoms, 200 k-points) on 16 vCPUs (AMD EPYC), summing to 9.3 min.", "r²SCAN+rVV10 relaxation (10 atoms, 150 k-points, spin-polarised, 5 steps): 33 s on 16 vCPUs (AMD EPYC).", "r²SCAN+rVV10 single point with band energies (10 atoms, 180 k-points, bands at 253 k-points): 19 s on 16 vCPUs (AMD EPYC).", "Together these used 2.8 vCPU-hours."]}}